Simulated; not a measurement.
{"formula": "LuCo3B2", "space_group": "P6/mmm", "property": "magnetic ground state among collinear orders", "method": {"name": "r²SCAN", "program": "dft", "known_error": "On metals of V to Ni other than oxides and halides in our tests, it told rightly whether a magnet has a net moment or is an antiferromagnet in 82 of 96, made strong magnets' net moments 14% too large on average, and gave moments to 13 of 22 that have no magnetic order. Its competing phases and elements may have used one too. Put on one zero, their energies agreed within 0.13 meV per atom in nine of ten, but about one magnetic run in fifty ended in another state."}, "notes": ["The moments are spins alone, and a site's is that within a sphere whose radius is about 0.4 of its atom's shortest bond.", "Moments that are too large can reverse the polarisation's sign, as they do in iron.", "r²SCAN puts the magnetic metals Cr, Fe and Co too low in energy beside many of their compounds, so one that has been made can seem unstable, most of all where that element is among its competing phases.", "In our tests r²SCAN made most magnetic metals' net moments too large, a few by over half. A weak moment can be several times too large, and even a large one may not be real."], "caution": "Some of these results are doubtful; see the notes after them.", "values": {"magnetic_order": "ferrimagnetic", "kind_of_order_is_decided_in_this_method": false, "net_moment_μB_per_formula_unit": 0.27, "magnetisation_T": 0.05, "site_moments_μB": {"Co": [0.46, -0.58]}, "spin_polarisation_at_fermi_level_percent": -5, "list_of_orders": [{"order": "the ground state's order (spins opposed in 2/3 of the Co–Co pairs at 2.48 Å)", "energy_meV_per_magnetic_atom": -9.8}, {"order": "spins opposed in 1/3 of the Co–Co pairs at 2.48 Å", "energy_meV_per_magnetic_atom": -7.3}, {"order": "parallel spins (0.4 μB on Co)", "energy_meV_per_magnetic_atom": 0}, {"order": "no moments", "energy_meV_per_magnetic_atom": 15.3}]}, "structure": {"cell": {"a": 4.972, "c": 2.929}, "sites": [["Lu", "1a", 0, 0, 0], ["Co", "3g", 0.5, 0, 0.5], ["B", "2c", "1/3", "2/3", 0]], "relaxed_in": "r²SCAN", "starting_structure": "a measured one from the Crystallography Open Database"}, "ground_state": {"method": "r²SCAN", "program": "dft", "energy_above_hull_meV_per_atom": 7}, "notes_on_the_results": {"notes": ["Another order lies about as low in the rougher runs, and the net moment is small, so the kind of order isn't decided.", "By their coarse meshes of k-points, the list's energies can be several meV off.", "The polarisation is averaged over about 0.1 eV, and is negative since it favours the minority spin.", "Spins are opposed in 2/3 of the Co–Co pairs at 2.49 Å and in none at 2.93 Å.", "This is the lowest state found from seven collinear starts. The list's distances and energies, per Co, are from rougher runs with fewer k-points, on the structure relaxed from parallel spins. With the two compared states relaxed and with the full k-points, this state lies 8.9 meV per Co below parallel spins."]}}